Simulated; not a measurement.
{"formula": "In5Sn", "space_group": "R32", "property": "relaxed structure and formation energy", "method": {"name": "r²SCAN", "program": "dft", "known_error": "On alloys and other crystals with few anions or none in our tests, it missed measured formation enthalpies by 0.05 eV per atom and volumes by 1.5% on average. Its competing phases and elements may have used one too. Put on one zero, their energies agreed within 0.13 meV per atom in nine of ten, but about one magnetic run in fifty ended in another state."}, "notes": ["A learned potential took the relaxation's first steps, and DFT finished it. No distortion of lower symmetry was looked for, except any that an order of spins or orbitals brings, so the crystal may be unstable against one.", "The hull is built from a list of measured and predicted phases of these elements, in the same method. Most of those were relaxed by a learned potential and then loosely by DFT, which in a few left the potential's cell as it was.", "The states at the Fermi level are averaged over about 0.1 eV.", "A label such as In1 counts that element's sites, in the structure's order.", "The formation energy is relative to tetragonal In and grey Sn.", "r²SCAN puts grey tin, the reference for Sn, about 0.1 eV per atom too far below white tin, the metal (against the real difference in Mehl et al., arXiv:2010.07168). So a metal's formation energy can be about 0.1 eV too high for each Sn atom, as our fit to measured intermetallics also finds, with a wide scatter. That changes its energy above the hull only where elemental Sn is a competing phase."], "structure": {"cell": {"a": 5.715, "c": 16.937}, "sites": [["In", "6c", 0, 0, 0.1721], ["In", "9d", 0.6682, 0, 0], ["Sn", "3b", 0, 0, 0.5]], "relaxed_in": "r²SCAN", "before_relaxation": {"source": "a calculated one, made by putting other elements into a structure from the Materials Project or the Crystallography Open Database and relaxing it with the learned potential PET-OMat", "space_group": "R32", "cell": {"a": 5.847, "c": 16.818}, "sites": [["In", "6c", 0, 0, 0.1651], ["In", "9d", 0.6623, 0, 0], ["Sn", "3b", 0, 0, 0.5]]}}, "values": {"formation_energy_eV_per_atom": 0.052, "energy_above_hull_meV_per_atom": 69, "cohesive_energy_eV_per_atom": 2.49, "band_gap_eV": 0.0, "states_at_fermi_level_per_eV_per_atom": 0.47, "unenhanced_sommerfeld_coefficient_mJ_per_K2_per_mol_of_atoms": 1.11, "density_g_per_cm3": 7.2, "volume_Å3_per_atom": 26.61, "magnetic_order": "none", "formation_energy_with_spin_orbit_eV_per_atom": 0.053, "band_gap_with_spin_orbit_eV": 0.0, "states_at_fermi_level_with_spin_orbit_per_eV_per_atom": 0.47, "dimensions_of_bonding": 3, "is_polar": false, "nearest_neighbours_Å": {"In–In": 3.28, "In–Sn": 3.3}, "neighbours": {"In1": "3 Sn at 3.30 Å and 9 In (3 at 3.30, 3 at 3.33 and 3 at 3.48 Å) [anticuboctahedron]", "In2": "10 In at 3.28 to 3.48 Å and 2 Sn at 3.41 Å [anticuboctahedron]", "Sn": "12 In (6 at 3.30 and 6 at 3.41 Å) [anticuboctahedron]"}, "lowest_mixture_of_other_formulas": [{"formula": "In", "space_group": "Cmce", "share_of_atoms": 0.833, "formation_energy_eV_per_atom": -0.019, "lies_below_the_elements_reference": true, "structure_is_by_analogy": true}, {"formula": "Sn", "share_of_atoms": 0.167}], "energy_above_that_mixture_meV_per_atom": 69}, "notes_on_the_results": {"notes": ["The values with spin–orbit coupling rest on a further run, with no atom moved. All the others leave it out. The coupling's change in the states at the Fermi level is only rough, above all near a band's edge, since its tetrahedra aren't corrected for the bands' curvature.", "Another structure of this formula, one from Alexandria in space group C2/m, lies 14 meV per atom below the crystal. That structure has a formation energy of 0.039 eV per atom and 26.6 Å³ per atom, and is listed with 6 atoms in its primitive cell. On its own mesh of k-points, that structure's gap is zero in r²SCAN.", "No lower state came from starting with parallel or opposed spins."]}, "run_times": {"relaxation_and_ground_state": ["r²SCAN single point, 5 runs: from 9 s (6 atoms, 6×6×6 k-mesh, light settings) to 19 s (12 atoms, 108 k-points, spin-polarised, light settings) on 4 vCPUs (AMD EPYC), summing to 63 s.", "r²SCAN single point, 2 runs (12 atoms, 108 k-points, spin-polarised, light settings): 10 to 19 s each on 16 vCPUs (AMD EPYC).", "r²SCAN relaxation (6 atoms, 245 k-points, 6 steps): 20 s on 4 vCPUs (AMD EPYC).", "r²SCAN relaxation (6 atoms, 675 k-points, 9 steps): 19 s on 16 vCPUs (AMD EPYC).", "r²SCAN single point with band energies (6 atoms, 320 k-points, bands at 165 k-points): 24 s on 4 vCPUs (AMD EPYC).", "r²SCAN single point with density of states (6 atoms, 5×5×5 k-mesh, 10×10×10 k-mesh for the density of states): 15 s on 4 vCPUs (AMD EPYC).", "r²SCAN+SOC single point with density of states (6 atoms, 5×5×5 k-mesh, 10×10×10 k-mesh for the density of states): 17 s on 16 vCPUs (AMD EPYC).", "Together these used 25 vCPU-minutes."]}}